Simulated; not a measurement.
{"formula": "PdCu2Zn4", "space_group": "I4/mmm", "property": "Bader charges", "method": {"name": "r²SCAN, with Bader's analysis of the density", "program": "our DFT code", "known_error": "In our tests on over 100 crystals, our DFT code's and VASP's mean charges of an element differed by 0.01 e in the median, and by about 0.3 e at most, in perchlorates, where our DFT code's match a calculation with all the electrons."}, "notes": ["A Bader charge is not an oxidation state: in a salt it's usually smaller, and in an alloy it also counts how the atoms share the space.", "Our own script averages the atoms' charges, and gives any maximum of the density on a bond between two like atoms of a non-metal or metalloid to those atoms.", "Electrons between the atoms, as in an electride, count as an atom's unless the density has a maximum there."], "structure": {"cell": {"a": 5.988, "c": 5.598}, "sites": [["Pd", "2a", 0, 0, 0], ["Cu", "4c", 0, 0.5, 0], ["Zn", "8f", 0.25, 0.25, 0.25]], "relaxed_in": "r²SCAN", "starting_structure": "a calculated one from the Alexandria database"}, "values": {"mean_charges_e": {"Pd": -0.63, "Cu": -0.2, "Zn": 0.26}, "mean_basin_volumes_Å3": {"Pd": 17.9, "Cu": 13.5, "Zn": 13.8}}, "ground_state": {"method": "r²SCAN", "program": "our DFT code", "energy_above_hull_meV_per_atom": 93, "magnetic_order": "none"}, "run_times": {"this_property": ["Our DFT code, r²SCAN single point with Bader charges (7 atoms, 864 k-points): 17 s on 4 vCPUs (AMD EPYC)."]}}